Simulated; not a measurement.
{"material": "amorphous SiO₂/largely crystalline HfO₂ with an oxide layer of 75% Ca and 25% Ra", "family": "dipole layers between amorphous silica and largely crystalline hafnia", "design": {"dopant": "Ca", "codopant": "Ra", "share": 25}, "added_cations_1e14_per_cm2": {"Ca": 5.44, "Ra": 1.81}, "method": "Learned potentials made this structure. NEP89 quenched the two films, and PET-MAD relaxed them, and then, with every mass set to 25 u, melted the middle of the stack at 5000 K, held it at 3200 K for 4.5 ps, cooled it to 1400 K in 9 ps and then to 100 K, and relaxed it. r²SCAN at 500 eV (PAW, Γ point, dipole correction) then relaxed it for up to 12 steps, towards 0.12 eV/Å. Atoms tagged 0 stayed where the potentials put them, and those tagged 2 moved as one body. The undoped stacks' and crystalline oxides' values were calculated beforehand in the DFT code, with the same PAW files. A threshold shift is the vacuum step of a blank, which is the same stack with a layer of HfO₂, less this stack's.", "check_against_measurements": "This method missed its check: for six elements, differences between mean shifts were 0.32 V off, where 0.25 was allowed and predicting no change gives 0.44. That supports a large change's direction, and not its size. The other quantities are unchecked. No measured shift was compared for Ca. No measured shift was compared for Ra.", "limits": "There is no silicon channel, gate metal or fixed charge, and the layer was put at the interface by hand. The potentials have no explicit long-range electrostatics. PET-MAD's energies favour large dipoles more than r²SCAN's do, so it probably exaggerates differences between layers. The slab's free faces can set its gap. The melt's height is fixed by an assumed volume for each oxide, which the added thickness mostly repeats.", "note": "This is one small glass. Its step scatters from glass to glass by 0.6 to 1.2 V, depending on the layer, so only the mean of many is a prediction. A state's shares are as the DFT code divides it among the atoms, and another division would give other shares.", "zero_of_the_shifts": "The blank only adds HfO₂ to HfO₂, which should shift nothing, yet its vacuum step lies 0.26 ± 0.05 V from that of the stack with no layer, for an unknown cause. So the zero of these shifts is unsure by about that much, and those from the blank were mostly more negative than the measured ones.", "threshold_shift_of_all_cells_V": {"mean": -1.107, "standard_error": 0.083, "cells": 127, "mean_from_the_stack_with_no_layer": -0.846}, "r2SCAN": {"vacuum_step_hafnia_less_silica_eV": 0.743, "slab_gap_eV": 3.508, "highest_filled_state_shares": {"Si": 0.0, "O": 0.95, "Hf": 0.05, "Ca": 0.0, "Ra": 0.0}, "lowest_empty_state_shares": {"Si": 0.26, "O": 0.71, "Hf": 0.0, "Ca": 0.02, "Ra": 0.0}, "threshold_shift_V": -2.656, "largest_force_left_eV_per_angstrom": 0.077, "dopants": {"Ca": {"effective_coordination_number": 4.86, "oxygen_bond_angstrom": 2.359, "share_of_its_oxygens_on_Si": 0.29, "share_of_its_oxygens_on_Hf": 0.71}, "Ra": {"effective_coordination_number": 7.32, "oxygen_bond_angstrom": 2.932, "share_of_its_oxygens_on_Si": 0.33, "share_of_its_oxygens_on_Hf": 0.8}}, "Si_O_Si_bridges": 43, "oxygens_on_one_Si": 10, "O_O_bonds": 0}, "structure_from_the_learned_potentials": {"cell_angstrom": [10.5, 10.5, 29.0], "elements": "Si Si O O O O Si Si O Si Si Si O O Si O O O O O Si Si Si O Si Si O O Si Si O Si O O O O O Si Si O O O O O O O O O O O Si O Si O O O Si O O O Si O O O O O O O O Si Si O O O O O O O O Hf Hf O Hf Hf O O Hf O O Hf Hf O O O Hf O O O O O O O Hf O O Hf Hf Hf Hf O O Hf Hf O O O Hf Hf O O O O O O Hf O O Hf Hf O O O O Hf O O Hf O O O Hf O Hf O Ca Ra O O O Ra O O Ca O O Ca O Ca Ca Ca", "tags": "0101000101110111110101010110000011101111000110111011010110100001100110101222221122222221122112121212111111122221122122211121221212122111112211111111111111111111", "positions_angstrom": [[0.085, 1.847, 6.287], [1.027, 8.165, 9.316], [5.733, 1.923, 8.949], [1.286, 2.667, 11.462], [9.48, 2.924, 5.655], [9.494, 8.159, 6.226], [8.336, 3.964, 6.282], [8.001, 1.345, 14.569], [6.788, 7.422, 5.997], [2.91, 2.348, 11.276], [6.862, 1.986, 10.063], [2.236, 9.804, 11.73], [6.843, 3.628, 5.708], [0.893, 7.243, 13.696], [4.777, 8.249, 11.35], [2.774, 2.375, 14.897], [5.388, 6.829, 11.835], [7.935, 0.258, 15.781], [8.656, 5.58, 6.178], [7.184, 7.676, 13.64], [0.212, 9.227, 6.578], [0.178, 3.872, 11.218], [4.4, 2.756, 8.554], [9.216, 3.437, 11.866], [8.275, 7.118, 6.658], [8.668, 6.878, 9.759], [1.376, 9.217, 10.495], [4.267, 8.167, 5.215], [3.259, 9.254, 5.965], [3.869, 7.798, 8.334], [1.657, 8.867, 5.854], [5.261, 3.991, 5.969], [8.528, 9.868, 12.137], [8.424, 5.297, 10.09], [10.217, 5.072, 14.631], [4.216, 2.88, 5.344], [3.365, 8.673, 12.056], [7.023, 10.327, 12.194], [6.969, 6.889, 12.283], [3.542, 3.023, 9.932], [1.594, 2.156, 5.737], [10.28, 0.24, 6.09], [2.362, 7.375, 8.762], [4.656, 8.168, 9.728], [9.459, 1.292, 13.914], [8.092, 7.309, 8.279], [8.437, 1.712, 9.622], [3.043, 0.715, 11.302], [6.792, 3.4, 10.834], [3.715, 9.208, 7.536], [7.955, 4.382, 11.354], [7.828, 7.522, 11.001], [5.203, 6.975, 5.894], [7.437, 5.34, 12.517], [8.313, 3.641, 7.863], [6.547, 0.774, 10.991], [0.846, 5.659, 13.599], [0.012, 2.103, 7.888], [10.277, 7.208, 9.761], [4.516, 6.73, 7.334], [3.172, 1.799, 6.014], [5.078, 5.465, 5.269], [3.427, 1.845, 7.625], [0.615, 5.203, 11.982], [10.329, 3.702, 9.653], [3.462, 0.288, 5.458], [4.916, 3.97, 7.581], [5.767, 9.315, 12.068], [6.808, 0.853, 13.487], [9.313, 2.744, 8.756], [3.313, 3.654, 14.082], [0.502, 9.185, 8.196], [0.477, 2.854, 19.232], [4.393, 4.198, 21.972], [1.917, 2.442, 23.73], [4.726, 5.947, 23.784], [9.976, 2.44, 23.784], [1.917, 5.945, 23.73], [9.162, 7.436, 18.231], [0.84, 7.306, 18.665], [3.283, 9.444, 22.257], [7.166, 9.446, 23.728], [5.871, 7.693, 23.358], [0.619, 4.189, 23.359], [4.393, 0.695, 21.973], [1.865, 7.695, 21.771], [0.618, 7.691, 23.358], [9.194, 4.417, 17.494], [9.021, 0.562, 18.261], [0.622, 0.69, 23.36], [8.534, 9.443, 22.257], [3.67, 2.956, 12.57], [5.582, 6.93, 19.002], [9.646, 0.692, 21.972], [9.367, 9.384, 17.173], [7.116, 7.691, 21.771], [6.227, 1.362, 18.405], [1.917, 9.442, 23.73], [6.12, 9.469, 19.709], [7.167, 5.946, 23.731], [0.723, 6.709, 16.809], [2.273, 4.894, 13.949], [9.418, 4.19, 19.415], [2.884, 7.513, 18.158], [0.196, 9.914, 15.824], [4.121, 5.868, 17.864], [2.094, 4.088, 19.631], [3.282, 5.946, 22.257], [5.868, 0.693, 23.359], [4.725, 9.443, 23.784], [7.163, 2.442, 23.728], [6.06, 0.101, 16.775], [6.574, 7.694, 15.596], [9.976, 5.941, 23.782], [1.866, 4.194, 21.774], [2.791, 4.302, 17.737], [8.532, 2.44, 22.258], [8.533, 5.941, 22.256], [4.723, 2.447, 23.785], [7.062, 8.78, 17.366], [4.186, 10.183, 17.563], [8.572, 9.375, 20.178], [9.643, 4.189, 21.973], [8.336, 2.546, 20.142], [3.283, 2.446, 22.257], [7.115, 0.693, 21.772], [8.78, 7.891, 15.659], [5.868, 4.195, 23.36], [7.549, 0.656, 19.649], [7.113, 4.195, 21.774], [8.11, 5.803, 20.078], [1.866, 0.696, 21.772], [9.644, 7.692, 21.97], [7.453, 7.774, 19.465], [0.549, 9.245, 18.438], [3.517, 5.568, 19.986], [9.372, 6.02, 16.241], [5.511, 4.245, 17.736], [4.394, 7.695, 21.97], [9.976, 9.441, 23.783], [4.324, 8.866, 19.04], [0.483, 5.528, 19.638], [6.237, 3.925, 15.857], [5.41, 9.424, 15.203], [4.549, 0.948, 14.077], [0.318, 2.265, 16.033], [1.239, 10.176, 12.905], [7.758, 2.856, 15.093], [3.295, 2.566, 20.07], [2.499, 8.47, 15.516], [3.026, 9.565, 20.199], [4.832, 6.788, 16.216], [10.058, 0.939, 11.868], [5.422, 1.843, 15.926], [4.753, 4.185, 14.589], [5.871, 4.714, 20.044], [7.303, 5.684, 15.833], [9.818, 8.964, 13.893], [4.166, 2.239, 17.966], [0.664, 0.495, 19.845]]}, "structure_after_r2SCAN": {"cell_angstrom": [10.5, 10.5, 29.0], "elements": "Si Si O O O O Si Si O Si Si Si O O Si O O O O O Si Si Si O Si Si O O Si Si O Si O O O O O Si Si O O O O O O O O O O O Si O Si O O O Si O O O Si O O O O O O O O Si Si O O O O O O O O Hf Hf O Hf Hf O O Hf O O Hf Hf O O O Hf O O O O O O O Hf O O Hf Hf Hf Hf O O Hf Hf O O O Hf Hf O O O O O O Hf O O Hf Hf O O O O Hf O O Hf O O O Hf O Hf O Ca Ra O O O Ra O O Ca O O Ca O Ca Ca Ca", "tags": "0101000101110111110101010110000011101111000110111011010110100001100110101222221122222221122112121212111111122221122122211121221212122111112211111111111111111111", "positions_angstrom": [[0.085, 1.847, 6.287], [1.02, 8.149, 9.316], [5.733, 1.923, 8.949], [1.302, 2.561, 11.432], [9.48, 2.924, 5.655], [9.494, 8.159, 6.226], [8.336, 3.964, 6.282], [8.084, 1.108, 14.646], [6.788, 7.422, 5.997], [2.933, 2.26, 11.256], [6.867, 1.953, 10.069], [2.284, 9.73, 11.717], [6.843, 3.628, 5.708], [0.966, 7.058, 13.757], [4.831, 8.18, 11.322], [2.834, 2.165, 14.859], [5.429, 6.758, 11.809], [8.015, -0.025, 15.806], [8.656, 5.58, 6.178], [7.212, 7.571, 13.663], [0.212, 9.227, 6.578], [0.202, 3.777, 11.23], [4.4, 2.756, 8.554], [9.225, 3.345, 11.846], [8.275, 7.118, 6.658], [8.676, 6.836, 9.754], [1.36, 9.166, 10.511], [4.267, 8.167, 5.215], [3.259, 9.254, 5.965], [3.869, 7.798, 8.334], [1.657, 8.867, 5.854], [5.261, 3.991, 5.969], [8.588, 9.785, 12.094], [8.45, 5.254, 10.075], [10.321, 4.833, 14.669], [4.216, 2.88, 5.344], [3.413, 8.593, 11.997], [7.088, 10.255, 12.195], [7.003, 6.821, 12.292], [3.536, 2.996, 9.92], [1.594, 2.156, 5.737], [10.28, 0.24, 6.09], [2.362, 7.375, 8.762], [4.708, 8.118, 9.694], [9.538, 1.062, 13.988], [8.092, 7.309, 8.279], [8.417, 1.687, 9.56], [3.051, 0.629, 11.204], [6.807, 3.381, 10.808], [3.715, 9.208, 7.536], [7.988, 4.33, 11.344], [7.848, 7.462, 11.002], [5.203, 6.975, 5.894], [7.486, 5.278, 12.512], [8.313, 3.641, 7.863], [6.592, 0.772, 11.044], [0.928, 5.476, 13.655], [0.012, 2.103, 7.888], [10.284, 7.167, 9.721], [4.516, 6.73, 7.334], [3.172, 1.799, 6.014], [5.078, 5.465, 5.269], [3.427, 1.845, 7.625], [0.656, 5.077, 12.022], [10.34, 3.676, 9.659], [3.462, 0.288, 5.458], [4.916, 3.97, 7.581], [5.832, 9.242, 12.012], [6.871, 0.681, 13.55], [9.313, 2.744, 8.756], [3.381, 3.457, 14.081], [0.502, 9.185, 8.196], [0.626, 2.48, 19.256], [4.561, 3.79, 22.049], [2.084, 2.035, 23.806], [4.893, 5.54, 23.86], [10.143, 2.033, 23.861], [2.084, 5.538, 23.807], [9.26, 7.057, 18.258], [0.97, 6.924, 18.711], [3.45, 9.037, 22.333], [7.333, 9.039, 23.805], [6.038, 7.286, 23.435], [0.787, 3.782, 23.436], [4.561, 0.288, 22.05], [2.033, 7.288, 21.848], [0.786, 7.284, 23.435], [9.316, 4.098, 17.558], [9.132, 0.214, 18.307], [0.789, 0.283, 23.436], [8.701, 9.036, 22.333], [3.71, 2.834, 12.538], [5.737, 6.555, 19.068], [9.813, 0.284, 22.048], [9.516, 9.051, 17.241], [7.283, 7.284, 21.848], [6.352, 0.984, 18.501], [2.084, 9.035, 23.806], [6.266, 9.075, 19.791], [7.335, 5.539, 23.808], [0.838, 6.366, 16.857], [2.369, 4.722, 13.959], [9.564, 3.808, 19.469], [3.011, 7.138, 18.258], [0.309, 9.621, 15.911], [4.252, 5.509, 17.965], [2.24, 3.704, 19.709], [3.45, 5.539, 22.334], [6.036, 0.286, 23.436], [4.892, 9.036, 23.86], [7.331, 2.035, 23.805], [6.175, -0.207, 16.828], [6.667, 7.412, 15.657], [10.144, 5.534, 23.858], [2.033, 3.786, 21.85], [2.926, 3.933, 17.815], [8.7, 2.033, 22.334], [8.7, 5.534, 22.333], [4.89, 2.04, 23.862], [7.14, 8.474, 17.394], [4.298, 9.867, 17.651], [8.723, 8.982, 20.241], [9.811, 3.782, 22.05], [8.493, 2.159, 20.212], [3.45, 2.039, 22.333], [7.283, 0.286, 21.849], [8.876, 7.6, 15.691], [6.035, 3.788, 23.437], [7.697, 0.274, 19.721], [7.28, 3.788, 21.85], [8.267, 5.413, 20.149], [2.033, 0.289, 21.848], [9.811, 7.285, 22.046], [7.596, 7.387, 19.564], [0.659, 8.855, 18.534], [3.697, 5.16, 20.058], [9.459, 5.734, 16.31], [5.653, 3.897, 17.802], [4.562, 7.288, 22.047], [10.143, 9.034, 23.86], [4.476, 8.509, 19.088], [0.633, 5.144, 19.697], [6.309, 3.656, 15.91], [5.465, 9.149, 15.265], [4.592, 0.713, 14.2], [0.391, 2.067, 16.181], [1.335, 10.073, 12.929], [7.849, 2.606, 15.198], [3.416, 2.159, 20.14], [2.676, 8.142, 15.628], [3.196, 9.172, 20.271], [4.952, 6.463, 16.309], [10.152, 0.824, 11.974], [5.507, 1.562, 16.012], [4.84, 3.924, 14.612], [6.042, 4.327, 20.119], [7.401, 5.407, 15.864], [9.926, 8.803, 13.978], [4.31, 1.881, 18.06], [0.889, 0.131, 19.906]]}, "run_times": ["melt and quench of 2 cells with the learned potential PET-MAD, 64 runs (160 atoms): 3,443 to 6,582 s each on 4 vCPUs (AMD EPYC, Intel Xeon).", "r²SCAN relaxation, 127 runs (160 atoms): 231 to 2,718 s each on 16 vCPUs (AMD EPYC, Intel Xeon).", "HSE06 single point, 4 runs (160 atoms): 812 to 946 s each on 16 vCPUs (Intel Xeon)."]}